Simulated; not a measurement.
{"formula": "LiTl2VCl6", "space_group": "C2/m", "property": "altermagnetism and spin splitting", "method": {"name": "r²SCAN+U+rVV10 (U = 1 eV on V)", "program": "our DFT code", "known_error": "Its classing of a given order agreed with a second analysis for all 137 antiferromagnets in our tests, so it is as sure as the calculated order and structure."}, "notes": ["These values belong to the calculated collinear order, which may well not be the real one, and another order would have others.", "In the calculated order, spins are opposed in all of the V–V pairs at 5.92 Å and in none at 6.82 Å. The real crystal's pattern can be another.", "The values leave out spin–orbit coupling.", "The remaining notes are on the crystal's structure and ground state.", "In our tests on five chlorides and bromides, the gap in r²SCAN with a U was up to 1.5 eV too narrow.", "r²SCAN+U+rVV10 can choose the wrong magnetic order, or give one to a crystal that really has none.", "With a U, an order of the d orbitals can distort a crystal far more than it really does."], "values": {"is_altermagnet": false, "largest_spin_moment_within_a_sphere_μB": 1.73}, "structure": {"cell": {"a": 11.866, "b": 6.82, "c": 5.924, "beta": 90.27}, "sites": [["Li", "2a", 0, 0, 0], ["Tl", "4i", 0.3318, 0, 0.7224], ["V", "2c", 0, 0, 0.5], ["Cl", "4i", 0.1633, 0, 0.2639], ["Cl", "8j", 0.0811, 0.2452, 0.7354]], "relaxed_in": "r²SCAN+U+rVV10 (U = 1 eV on V)", "starting_structure": "a calculated one, made by putting other elements into a structure from the Materials Project or the Crystallography Open Database and relaxing it with the learned potential PET-OMat"}, "ground_state": {"method": "r²SCAN+U+rVV10", "program": "our DFT code", "energy_above_hull_meV_per_atom": 0, "magnetic_order": "antiferromagnetic"}, "repeats": [{"of": "an analysis of altermagnetism", "report": ["VASP calculated it again in r²SCAN+U+rVV10, from its magnetic order and with no atom moved. The largest moment in an atom's sphere is 1.73 μB, where it was 1.73.", "Spin symmetry: it isn't an altermagnet, since a translation takes one spin's atoms to the other's, which makes the two spins' bands the same at every k-point. None of the orders that the ground state searched is one.", "VASP made no search of its own for magnetic orders."], "run_times": {"this_calculation": ["Our DFT code, r²SCAN+U+rVV10 single point, 3 runs (20 atoms, spin-polarised): from 12 s (24 k-points) to 26 s (96 k-points) on 16 vCPUs (Intel Xeon), summing to 55 s.", "Our DFT code, r²SCAN+U+rVV10 single point, 2 runs (20 atoms, 16 k-points, spin-polarised, light settings): 21 to 26 s each on 4 vCPUs (Intel Xeon).", "Our DFT code, r²SCAN+U+rVV10 search for the lowest filling of the orbitals, 2 runs (20 atoms, 12 k-points, spin-polarised, light settings): 48 s to 7.7 min each on 4 vCPUs (Intel Xeon)."]}}], "notes_on_the_results": {"notes": ["It isn't an altermagnet, since a translation takes one spin's atoms to the other's, which makes the two spins' bands the same at every k-point. None of the orders that were searched is one.", "The remaining notes are on the crystal's structure and ground state.", "The crystal's structure is within 0.1 Å of space group P-3m1.", "The crystal's relaxation began in space group P-3m1 with 10 atoms in the primitive cell, and didn't keep that symmetry."]}}